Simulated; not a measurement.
{"formula": "CaYbI4", "space_group": "P2/m", "property": "effective masses", "method": {"name": "r²SCAN+rVV10 without spin–orbit coupling or phonons, as the bare bands' conductivity masses, averaged over each edge's carriers at 300 K", "program": "The DFT code and BoltzTraP2 26.3.1"}, "notes": ["The layers lie in the ab plane.", "A carrier's mass is the harmonic mean over directions.", "The distance to the next band is the least at one k-point, among the states within 0.1 eV of the edge.", "A density-of-states mass gives the effective density of states at 300 K, and can lie under the conductivity mass where a band isn't parabolic.", "Spin–orbit coupling on its heavy atoms can change the masses markedly.", "Values are capped at 50 mₑ. A heavier mass is only rough, and the interpolation's noise can make it far too light.", "Coordinates of k are in the reciprocal axes of the conventional cell.", "The remaining notes are on the crystal's structure and ground state.", "r²SCAN binds trivalent Yb too weakly, by about 0.6 eV for each Yb atom beyond its usual error, and divalent YbCl₂ by 0.4, in our tests against measurement.", "r²SCAN puts ytterbium's filled 4f states too high, so the real gap may be much wider than r²SCAN's.", "The ground state's two gaps alone don't show whether spin–orbit coupling has inverted the bands.", "With spin–orbit coupling a gap in r²SCAN+rVV10 is usually too narrow, unless the bands are inverted, so it needn't be nearer the real one than the gap without."], "caution": "Some of these results are doubtful; see the notes after them.", "structure": {"cell": {"a": 7.688, "b": 4.438, "c": 7.472, "beta": 110.06}, "sites": [["Ca", "1a", 0, 0, 0], ["Yb", "1e", 0.5, 0.5, 0], ["I", "2m", 0.2504, 0, 0.7467], ["I", "2n", 0.2527, 0.5, 0.2535]], "relaxed_in": "r²SCAN+rVV10", "starting_structure": "a calculated one from the Alexandria database"}, "values": {"electron_mass_mₑ": 0.6, "electron_masses_by_direction_mₑ": {"at 4° from a": 0.52, "along b": 0.53, "at 4° from the normal to the ab plane": 0.84}, "electron_mass_within_layers_mₑ": 0.53, "electron_density_of_states_mass_mₑ": 1.1, "effective_density_of_conduction_states_at_300_K_per_cm3": 3.1e+19, "conduction_bottom_at": "zone-boundary point k = (0.5, 0.5, −0.5)", "distance_to_the_next_conduction_band_eV": 0.01, "hole_mass_mₑ": "over 50", "hole_masses_by_direction_mₑ": {"along b": 28, "at 3° from the normal to the bc plane": "over 50", "at 3° from c": "over 50"}, "hole_mass_within_layers_mₑ": "over 50", "hole_density_of_states_mass_mₑ": 42, "effective_density_of_valence_states_at_300_K_per_cm3": 6.7e+21, "valence_top_at": "zone-boundary point k = (0, 0, 0.5)", "distance_to_the_next_valence_band_eV": 0.0}, "ground_state": {"method": "r²SCAN+rVV10", "program": "dft", "energy_above_hull_meV_per_atom": 2, "magnetic_order": "none"}, "notes_on_the_results": {"notes": ["The conduction band comes within 0.02 eV of its bottom at Γ too.", "The valence band comes within 0.02 eV of its top at Γ too.", "Holes, whose edge lies at the zone-boundary point k = (0, 0, 0.5): 28.1 mₑ along b, 520 at 3° from the normal to the bc plane and 1000 at 3° from c, with a harmonic mean of 78. Within the layers the mass runs from 28.1 mₑ along b to 570 along a, with a harmonic mean of 53, or 35.9 with the heavier counted as 50. Their band comes within 0.02 eV of that edge at Γ, where the gap counts as direct. Their density-of-states mass, with all bands and valleys, is 41.6 mₑ. At the edge's own wavevector, the next band lies 0.03 eV lower. Among the states within 0.1 eV of the edge, that vertical distance falls to zero.", "The gap of these bands, 0.80 eV, is well under HSE06's, 3.01, so their edges may be other states than the real ones, or have other shapes.", "r²SCAN+rVV10 puts ytterbium's filled 4f states too high, so the holes here may be theirs where a real crystal's aren't."], "on_the_method": {"known_error": "We have no test on bands as narrow as its holes', whose masses depend strongly on the functional, and whose real carriers often hop as small polarons."}}, "run_times": {"this_property": ["r²SCAN+rVV10 single point with band energies, 3 runs (6 atoms, 96 k-points): from 13 s (bands at 1 k-point) to 32 s (bands at 72 k-points) on 4 vCPUs (Intel Xeon), summing to 62 s.", "r²SCAN+rVV10 single point with band energies, 4 runs (6 atoms, 96 k-points): from 12 s (bands at 282 k-points) to 15 s (bands at 320 k-points) on 16 vCPUs (Intel Xeon), summing to 54 s.", "BoltzTraP2, band interpolation and Boltzmann transport (6 atoms, 9 bands, 587 irreducible k-points): 28 s on 4 vCPUs (AMD EPYC).", "Together these used 20 vCPU-minutes."]}}